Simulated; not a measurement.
{"formula": "Li2CaEuF8", "space_group": "I-4", "property": "band gap", "method": {"name": "HSE06, without phonons or spin–orbit coupling", "program": "dft", "known_error": "We have no test on trivalent europium, whose empty 4f level may set the gap, and in our tests on three chalcogenides of divalent europium, whose gaps start from 4f levels, HSE06 was 1 to 1.5 eV narrower than the measured gap."}, "notes": ["The least direct gap is taken within one spin.", "HSE06's band edges were sought on its k-mesh, at points where the ground state's bands lie at or near their edges, and where its own levels pointed to a narrower gap. So a place that symmetry doesn't fix is usually taken from those bands, and is only rough.", "HSE06 with spin–orbit coupling isn't set up here for magnets.", "Spin–orbit coupling, which is left out, splits a partly filled f shell, and may change this gap markedly.", "Coordinates of k are in the reciprocal axes of the conventional cell.", "The remaining notes are on the crystal's structure and ground state.", "r²SCAN puts Eu's filled 4f levels too high, which narrows the gap of a compound of divalent Eu or closes it, and its volume can be 5% too small. It also binds trivalent Eu too weakly, by about 0.6 eV for each Eu atom beyond its usual error, in our test against measurement.", "r²SCAN can choose the wrong magnetic order, or give one to a crystal that really has none."], "caution": "The crystal's structure or ground state is in some doubt; see the notes after the results.", "structure": {"cell": {"a": 5.16, "c": 10.889}, "sites": [["Li", "2a", 0, 0, 0], ["Li", "2c", 0, 0.5, 0.25], ["Ca", "2b", 0, 0, 0.5], ["Eu", "2d", 0, 0.5, 0.75], ["F", "8g", 0.1627, 0.2693, 0.911], ["F", "8g", 0.1741, 0.7749, 0.3319]], "relaxed_in": "r²SCAN", "starting_structure": "a calculated one from the Alexandria database"}, "values": {"band_gap_eV": 0.39, "gap_type": "indirect", "valence_top_at": "zone-boundary point k = (0, 0, 1)", "conduction_bottom_at": "near k = (0.34, 0.31, 0)", "least_direct_gap_eV": 0.52, "least_direct_gap_at": "zone-boundary point k = (0.5, 0.5, 0)", "band_gap_with_spin_orbit_eV": null}, "ground_state": {"method": "r²SCAN", "program": "dft", "energy_above_hull_meV_per_atom": 36, "band_gap_eV": 0.07, "magnetic_order": "ferromagnetic"}, "notes_on_the_results": {"notes": ["Both edges belong to the majority spin.", "The remaining notes are on the crystal's structure and ground state.", "Its Eu has a moment of about 6 μB, which marks it as trivalent, or nearly so. The real trivalent ion has no moment in its ground state, since its orbital moment, which is left out here, cancels its spin. r²SCAN also puts its one empty majority-spin 4f level at or just above the Fermi level, which closes any real gap or makes it far too narrow.", "A distortion to a lower symmetry strains the crystal by up to 1.2% and shifts atoms by up to 0.07 Å, which is averaged out in the structure that is given."]}, "run_times": {"this_property": ["HSE06 single point with band energies, 3 runs (12 atoms, 48 k-points, spin-polarised): from 55 s to 79 s (both of those: bands at 6 k-points) on 16 vCPUs (Intel Xeon), summing to 3.2 min.", "PBEsol+U single point, 2 runs (12 atoms, 16 k-points, spin-polarised): 12 to 16 s each on 4 vCPUs (Intel Xeon).", "PBEsol+U search for the lowest filling of the orbitals (12 atoms, 16 k-points, spin-polarised, light settings): 60 s on 4 vCPUs (Intel Xeon).", "Together these used 58 vCPU-minutes."]}}